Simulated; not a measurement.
{"formula": "LaSbTe", "space_group": "P4/nmm", "property": "Seebeck coefficient against doping and temperature", "of": {"carriers": "electrons"}, "method": {"name": "Boltzmann equation at a constant relaxation time, on HSE06's bands with spin–orbit coupling, as our own script fitted them to its levels and r²SCAN's", "program": "The DFT code and BoltzTraP2 26.3.1", "known_error": "In our tests on five undoped semimetals at 300 K, it had the wrong sign in two, and missed the measured coefficients by 8 to 79 μV/K, while it gave another, Fe₂VAl, a false gap of about 1 eV. In later tests with the DFT code on ScAs and WSi₂, whose bands overlap by over 1 eV, it had the right signs, and missed their small coefficients by up to 7 μV/K. Our only test on a doped crystal whose bands overlap by over 0.1 eV in r²SCAN was Cu₃SbSe₄, which is really a semiconductor, and there it missed measured coefficients by up to 370 μV/K."}, "notes": ["BoltzTraP2 interpolated the bands from 634 k-points that symmetry leaves distinct, and misses further points near the edges by about 20 meV.", "Each mass is that of one parabolic band with as many electrons and the same conductivity or Seebeck coefficient. Those are of the electrons alone, and count the undoped crystal's own among them.", "While one sign of carrier conducts, the coefficient depends on how the relaxation time changes with energy, and not on its length. The second set of values has scattering in proportion to the density of states, which in doped crystals missed measurements by more, nearly always falling short, and sometimes had the wrong sign. Among undoped semimetals it had the measured sign in CoSi, NbP, NbAs, TaAs and ScAs, but on r²SCAN's bands not in Fe₂VAl.", "Doping only moves the Fermi level in the static crystal's bands, which is crude at 10²¹ per cm³. Phonon drag and polarons are left out, and whether the crystal can be so doped or so heated isn't calculated."], "caution": "Some of these results are doubtful; see the notes after them.", "structure": {"origin_choice": 2, "cell": {"a": 4.397, "c": 9.637}, "sites": [["La", "2c", 0.25, 0.25, 0.2773], ["Sb", "2a", 0.75, 0.25, 0], ["Te", "2c", 0.25, 0.25, 0.6274]], "relaxed_in": "r²SCAN+rVV10", "starting_structure": "a calculated one from the Materials Project"}, "values": {"seebeck_coefficient_microvolt_per_K": null}, "ground_state": {"method": "r²SCAN+rVV10", "program": "dft", "energy_above_hull_meV_per_atom": 0, "magnetic_order": "none"}, "notes_on_the_results": {"notes": ["The interpolation misses further points near the edges by about 20 meV, which is more than our check allows. So the figures are only a guide, and aren't counted as this crystal's values.", "The bands are r²SCAN's, corrected by a fit to HSE06's own levels at 74 k-points. Near the edges the fit misses a point that is left out of it by about 8 meV, on average.", "The bands have an overlap of 0.31 eV, against an overlap of 0.31 eV in r²SCAN with spin–orbit coupling. A narrow gap or an overlap can change much with the method, and these results with it. HSE06 was made self-consistent on a thin k-mesh, which can widen a narrow gap by about 0.05 eV. HSE06 places f bands only roughly, so these results would be unreliable if the narrow f bands of La lay near a band edge, which this calculation doesn't tell.", "Within 0.3 eV of their bottom, the conduction bands have minima at a point near k = (0.44, 0.02, 0.04) (4 valleys), at a point near k = (0.38, 0.07, 0) (8 valleys, 0.09 eV higher) and at a point near k = (0.32, 0.11, 0) (8 valleys, 0.16 eV higher). Here k is in the reciprocal axes of the conventional cell. Valleys with a barrier of under 15 meV between them count as one.", "If the real crystal has a gap, even HSE06 may leave it too narrow or closed, since the structure was relaxed without one, which can move the bonds that set it.", "The undoped crystal's own electrons and holes change the coefficient by 10 μV/K or more up to 10²⁰ per cm³ at 300 K, up to 10²⁰ at 600 K and up to 10²⁰ at 900 K, and the second set's often at heavier doping and lower temperature too. Those values hang on the overlap, and on giving electrons and holes the same relaxation time.", "The undoped values hang on the overlap, and the coefficient above all on the assumption that electrons and holes have the same relaxation time.", "The values without an axis are for grains of all orientations side by side. It can conduct under 5% as well along c as it does at best, so the coefficient there is of little use, and a few carriers of the other sign can set it.", "The highest power factor is sought among the dopings of 10¹⁷ to 10²¹ per cm³ that give the coefficient the carriers' own sign, and leave the Fermi level within 0.5 eV of the overlap. At 300, 600 and 900 K its coefficient is under 100 μV/K in size, so the carriers' own conduction of heat would leave a poor thermoelectric."]}, "run_times": {"this_property": ["r²SCAN single point, 2 runs (6 atoms): 9 s (64 k-points) and 15 s (486 k-points) on 4 vCPUs (AMD EPYC).", "r²SCAN single point with band energies, 3 runs (6 atoms, 256 k-points): from 16 s (bands at 35 k-points) to 21 s (bands at 126 k-points) on 4 vCPUs (AMD EPYC), summing to 53 s.", "r²SCAN single point with band energies (6 atoms, 256 k-points, bands at 380 k-points): 11 s on 16 vCPUs (AMD EPYC).", "r²SCAN+SOC single point with band energies, 9 runs (6 atoms, 294 k-points): from 13 s (bands at 6 k-points) to 47 s (bands at 134 k-points) on 16 vCPUs (AMD EPYC), summing to 4.2 min.", "Gaussian-process model of a hybrid's correction to the bands, 4 runs: 2 to 4 s each on 4 vCPUs (Intel Xeon), summing to 10 s.", "HSE06+SOC single point with band energies, 3 runs (6 atoms, 18 k-points, light settings): from 2.0 min (bands at 20 k-points) to 2.6 min (bands at 28 k-points) on 16 vCPUs (AMD EPYC), summing to 6.8 min.", "BoltzTraP2, band interpolation and Boltzmann transport (6 atoms, 6 bands, 634 irreducible k-points): 13 s on 4 vCPUs (Intel Xeon).", "BoltzTraP2, band interpolation and search for valleys (6 atoms, 6 bands, 634 irreducible k-points): 12 s on 4 vCPUs (Intel Xeon).", "Together these used 3.1 vCPU-hours."]}}